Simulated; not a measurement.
{"formula": "BaPtZn2Sn", "space_group": "I4mm", "property": "Bader charges", "method": {"name": "r²SCAN, with Bader's analysis of the density", "program": "our DFT code", "known_error": "In our tests on over 100 crystals, our DFT code's and VASP's mean charges of an element differed by 0.01 e in the median, and by about 0.3 e at most, in perchlorates, where our DFT code's match a calculation with all the electrons."}, "notes": ["A Bader charge is not an oxidation state: in a salt it's usually smaller, and in an alloy it also counts how the atoms share the space.", "Our own script averages the atoms' charges, and gives any maximum of the density on a bond between two like atoms of a non-metal or metalloid to those atoms.", "Electrons between the atoms, as in an electride, count as an atom's unless the density has a maximum there.", "The values leave out spin–orbit coupling."], "structure": {"cell": {"a": 4.667, "c": 10.665}, "sites": [["Ba", "2a", 0, 0, 0], ["Pt", "2a", 0, 0, 0.3684], ["Zn", "4b", 0, 0.5, 0.2609], ["Sn", "2a", 0, 0, 0.6197]], "relaxed_in": "r²SCAN", "starting_structure": "a calculated one from the Open Quantum Materials Database"}, "values": {"mean_charges_e": {"Ba": 1.29, "Pt": -1.23, "Zn": 0.16, "Sn": -0.37}, "mean_basin_volumes_Å3": {"Ba": 25.8, "Pt": 28.0, "Zn": 17.1, "Sn": 28.2}}, "ground_state": {"method": "r²SCAN", "program": "our DFT code", "energy_above_hull_meV_per_atom": 91, "magnetic_order": "none"}, "run_times": {"this_property": ["Our DFT code, r²SCAN single point with Bader charges (5 atoms, 864 k-points): 27 s on 4 vCPUs (AMD EPYC)."]}}